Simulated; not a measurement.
{"formula": "MnTiO3", "space_group": "R-3", "property": "lattice thermal conductivity", "of": {"temperature_K": 600}, "method": {"name": "the phonons' Boltzmann equation with three-phonon, four-phonon and isotope scattering but none by spins, and wave-like tunnelling between branches, on forces from r²SCAN+U", "program": "The DFT code, phono3py 4.13 and FourPhonon 1.3, with our own scripts for the force constants", "known_error": "In our test of r²SCAN near 300 K on 7 crystals with such strongly damped phonons, it was typically a factor of 1.4 from the measured value, and mostly too low. None of those was a metal or a magnet, or held hydrogen."}, "notes": ["The conductivity is a mean over directions, for the perfect lattice as it is at 0 K, whether or not that survives to this temperature.", "The force constants were fitted to the forces in 142 randomly displaced supercells, with Born charges found by perturbation theory with PBEsol+U, on the crystal as relaxed in that, with a U of 3.9 eV on Mn.", "The forces are those of the antiferromagnetic state that was calculated, at 0 K. Heat that the spins carry is left out, and so is their scattering of phonons. That scattering would lower the lattice's part, above all where the spins are disordered. In our test at 300 K, MnF₂, MnO and MnTe, and NiO and Fe₂O₃ with a U, came out at 0.7 to 1.4 times their measured conductivities, but Cr₂O₃ at 3.4 times.", "The strongest bonds set the cubic forces' share, which says little of a loosely held atom.", "The carriers' medians are weighted by the heat that each mode carries, and that of the free path needn't be the product of the other two. These medians follow whichever modes still carry the heat, so more scattering can raise them.", "Branches are counted from the lowest at each wavevector.", "The phonons' mesh has 1,089 wavevectors, and a listed mode's share of the heat is that of all its equivalent wavevectors together. The modes nearest Γ also stand for the longer waves that the mesh misses, so their shares, and those of the lowest frequencies, depend on the mesh.", "Tunnelling between branches is in the conductivity, and is left out of the shares of the heat and of the medians.", "The grains' walls are taken to scatter every phonon. The values by axis within one grain have the bulk crystal's tunnelling.", "The heat capacity and the diffusivity too are the vibrations' alone.", "Wavevectors q are in the reciprocal axes of the conventional cell.", "The remaining notes are on the crystal's structure and ground state.", "In our tests on oxides of divalent Mn or Ni, the gap in r²SCAN with a U was mostly too narrow, by up to 1.8 eV.", "r²SCAN+U can choose the wrong magnetic order, or give one to a crystal that really has none."], "caution": "Some of these results are doubtful; see the notes after them.", "structure": {"cell": {"a": 5.143, "c": 14.29}, "sites": [["Mn", "6c", 0, 0, 0.1408], ["Ti", "6c", 0, 0, 0.3525], ["O", "18f", 0.015, 0.3775, 0.9227]], "relaxed_in": "r²SCAN+U (U = 1.7 eV on Mn and 1.4 eV on Ti)", "starting_structure": "a measured one from the Crystallography Open Database"}, "values": {"conductivity_W_per_m_K": 4.2, "conductivity_by_axis_W_per_m_K": {"a": 4.5, "b": 4.5, "c": 3.7}, "isotopically_pure_conductivity_W_per_m_K": 4.2, "conductivity_in_100_nm_grains_W_per_m_K": 3.3, "conductivity_by_axis_within_one_100_nm_grain_W_per_m_K": {"a": 3.6, "b": 3.6, "c": 2.9}, "frequency_below_which_heat_is_carried_in_100_nm_grains_cm-1": {"50%": 96, "90%": 285}, "percent_of_heat_by_the_lowest_three_branches_in_100_nm_grains": 73, "lattice_thermal_diffusivity_mm2_per_s": 1.2, "isochoric_heat_capacity_MJ_per_m3_K": 3.53, "heat_carriers": {"median_free_path_nm": 19, "median_speed_km_per_s": 3.9, "median_lifetime_ps": 3.7, "percent_of_heat_capacity_that_carries_half_the_heat": 0.52}, "frequency_below_which_heat_is_carried_cm-1": {"50%": 76, "90%": 243}, "percent_of_heat_by_frequency_cm-1": {"0 to 50": 18, "50 to 100": 46, "100 to 150": 17, "150 to 200": 6, "200 to 250": 4, "250 to 300": 2, "300 to 350": 1, "350 to 400": 1, "over 400": 4}, "percent_of_heat_by_branch": {"1": 20, "2": 31, "3": 29, "4": 2, "5": 2, "6": 2, "7 to 30": 14}, "modes_that_carry_the_most_heat": [{"branch": 3, "at": "q = (1/11, 0, 0)", "equivalent_wavevectors": 6, "frequency_cm-1": 56, "speed_km_per_s": 8.2, "lifetime_ps": 16, "percent_of_heat": 10.5}, {"branch": 3, "at": "q = (0, 0, 1/3)", "equivalent_wavevectors": 2, "frequency_cm-1": 56, "speed_km_per_s": 7.1, "lifetime_ps": 18, "percent_of_heat": 4.0}, {"branch": 2, "at": "q = (1/11, 0, 1/3)", "equivalent_wavevectors": 6, "frequency_cm-1": 44, "speed_km_per_s": 4.2, "lifetime_ps": 22, "percent_of_heat": 3.9}, {"branch": 2, "at": "q = (1/11, 0, 0)", "equivalent_wavevectors": 6, "frequency_cm-1": 29, "speed_km_per_s": 4.3, "lifetime_ps": 20, "percent_of_heat": 3.6}, {"branch": 1, "at": "q = (0, 1/11, 1/3)", "equivalent_wavevectors": 6, "frequency_cm-1": 41, "speed_km_per_s": 4.3, "lifetime_ps": 19, "percent_of_heat": 3.5}, {"branch": 2, "at": "q = (0, 1/11, 1/3)", "equivalent_wavevectors": 6, "frequency_cm-1": 44, "speed_km_per_s": 4.1, "lifetime_ps": 14, "percent_of_heat": 2.4}, {"branch": 3, "at": "q = (1/11, 0, 1/3)", "equivalent_wavevectors": 6, "frequency_cm-1": 76, "speed_km_per_s": 7.3, "lifetime_ps": 4.5, "percent_of_heat": 2.4}, {"branch": 2, "at": "q = (1/11, 1/11, 0)", "equivalent_wavevectors": 6, "frequency_cm-1": 50, "speed_km_per_s": 4.1, "lifetime_ps": 14, "percent_of_heat": 1.9}], "heat_capacity_weighted_anharmonic_linewidth_percent_of_frequency": 5.6, "cubic_forces_at_classical_thermal_displacements_percent_of_harmonic": 21, "four_phonon_percent_of_heat_carrying_phonons_scattering": 12, "tunnelling_percent_of_conductivity": 18}, "ground_state": {"method": "r²SCAN+U", "program": "dft", "energy_above_hull_meV_per_atom": 0, "magnetic_order": "antiferromagnetic"}, "notes_on_the_results": {"notes": ["The conductivity would be 12% higher without four-phonon scattering, and unchanged in the relaxation-time approximation.", "Our own correction for the longest sound waves, which phono3py's mesh samples poorly, gives 12% of the conductivity.", "Tunnelling isn't calculated again for the mean values without four-phonon scattering, with one isotope of each element and in grains, but is held at 0.78 W/(m K).", "By the fitted force constants, the lowest optical mode at Γ is 163 cm⁻¹, moving the atoms mostly along c, with 88% of its kinetic energy on Mn and 11% on Ti; and the lowest mode of the waves that double the cell, at q = (0, 0, 3/2), is 105 cm⁻¹, moving the atoms mostly perpendicular to c, with 49% of its kinetic energy on Ti, 34% on O and 17% on Mn.", "At 600 K its phonons are strongly damped. Heat then also shifts their frequencies, which is left out, and can change the value by a third or more.", "A separate calculation of its harmonic spectrum, by frozen waves, found no imaginary mode at its own wavevectors."]}, "run_times": {"this_property": ["Drawing of randomly displaced supercells: 3 s on 4 vCPUs (Intel Xeon).", "r²SCAN+U single point, 110 runs (spin-polarised): from 8 s (40 atoms, 9 k-points) to 34 s (40 atoms, 12 k-points) on 16 vCPUs, summing to 26 min.", "r²SCAN+U single point, 36 runs (30 atoms, spin-polarised): from 20 s (9 k-points) to 31 s (12 k-points) on 4 vCPUs (AMD EPYC), summing to 15 min.", "PBEsol+U single point, 2 runs (10 atoms, spin-polarised): 8 s (98 k-points) and 23 s (432 k-points) on 4 vCPUs (AMD EPYC).", "PBEsol+U relaxation (10 atoms, 98 k-points, spin-polarised, 6 steps): 17 s on 4 vCPUs (AMD EPYC).", "PBEsol+U single point with band energies (10 atoms, 432 k-points, bands at 92 k-points, spin-polarised): 12 s on 16 vCPUs (AMD EPYC).", "PBEsol+U single point with band energies, 2 runs (10 atoms, 432 k-points, spin-polarised): 24 s (bands at 37 k-points) and 28 s (bands at 52 k-points) on 4 vCPUs (AMD EPYC).", "PBEsol+U DFPT permittivity and Born charges with their ground state (10 atoms, 162 k-points, spin-polarised): 86 s on 16 vCPUs (AMD EPYC).", "phono3py and FourPhonon, phonon Boltzmann transport with three-phonon scattering and randomly sampled four-phonon processes, after a fit of force constants to given forces (10 atoms, 1,089 three-phonon q-points): 4.0 min on 16 vCPUs (Intel Xeon).", "Together these used 9.6 vCPU-hours."]}}